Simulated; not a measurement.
{"formula": "MgZn(SO4)2", "space_group": "P2_1/c", "property": "large polarons", "method": {"name": "r²SCAN, by Fröhlich's model and Feynman's solution of it, from the band masses, the Born charges and the vibrations at Γ", "program": "dft", "known_error": "In our tests on six simple semiconductors and halides, the electrons' coupling lay within 20% of the value that follows from measurements in five (listed by Devreese, arXiv:cond-mat/0004497) and was half of it in CuCl (whose measured phonon we took from memory), and holes, edges of d or f bands and compounds of Pb, Bi or Po weren't tested."}, "notes": ["The remaining notes are on the crystal's structure and ground state.", "The gap in r²SCAN is typically 20 to 30% too narrow, by our tests."], "structure": {"cell": {"a": 4.77, "b": 8.606, "c": 8.081, "beta": 124.26}, "sites": [["Mg", "2a", 0, 0, 0], ["Zn", "2d", 0.5, 0, 0.5], ["S", "4e", 0.2817, 0.1784, 0.7535], ["O", "4e", -0.0063, 0.1248, 0.7611], ["O", "4e", 0.2334, 0.1218, 0.5674], ["O", "4e", 0.2898, 0.1473, 0.2461], ["O", "4e", 0.399, 0.6276, 0.5671]], "relaxed_in": "r²SCAN", "starting_structure": "a guess, made by putting other elements into another crystal's structure, and relaxing or resizing it with learned potentials"}, "values": {"electron_frohlich_coupling": null, "electron_polaron_binding_meV": null, "electron_polaron_mass_m_e": null, "hole_frohlich_coupling": null, "hole_polaron_binding_meV": null, "hole_polaron_mass_m_e": null, "mean_longitudinal_polar_phonon_meV": null}, "ground_state": {"method": "r²SCAN", "program": "dft", "energy_above_hull_meV_per_atom": 2, "magnetic_order": "none"}, "notes_on_the_results": {"notes": ["A vibration at Γ is imaginary, at 45i cm⁻¹, so the crystal would distort. That vibration's kinetic energy is 86% Zn. The model can't be solved with that vibration. ε∞, which doesn't depend on the vibrations, is 2.66."]}, "run_times": {"this_property": ["r²SCAN DFPT Γ-point phonons, permittivity and Born charges with their ground state (24 atoms, 36 k-points, further k-points of its own for the field's response): 84 s on 16 vCPUs (Intel Xeon).", "r²SCAN single point with band energies, 2 runs (24 atoms, 36 k-points): 18 s (bands at 105 k-points) and 23 s (bands at 197 k-points) on 16 vCPUs (Intel Xeon).", "r²SCAN single point with band energies, 4 runs (24 atoms, 36 k-points): from 13 s to 22 s (both of those: bands at 5 k-points) on 4 vCPUs (Intel Xeon), summing to 76 s.", "Together these used 38 vCPU-minutes."]}}